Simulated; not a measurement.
{"step": "RhCl(CO)2* + B* → Rh(CO)2* + BCl*", "face": "Rh(100)", "about": "Part of a network of reactions for the thermal atomic layer deposition of Rh on itself. The slab was cut from the crystal at rev-vdW-DF2's lattice (a = 3.811 Å), and is 7.6 Å thick, with its lowest 60% of atoms held. In rev-vdW-DF2 its surface energy is 14% above that of the lowest face that was tried, (111). In rev-vdW-DF2's tests of this slab with Cl, CO and an adatom, a finer k-mesh than the energies' moved an energy of adsorption by up to 0.01 eV (0.6%), a wider cell (where the site was the same) by 0.007 eV (0.4%), and more held layers by 0.02 eV (1.1%), where the percentages are of those energies' mean size.", "method": "Plane-wave PAW DFT in our DFT code. rev-vdW-DF2 made the structures and vibrations, from starts that learned potentials proposed, and r²SCAN+rVV10, optB88-vdW and RPBE are single points on those structures. optB88-vdW is close kin to rev-vdW-DF2, so their agreement shows little, and RPBE has no dispersion, so it binds large fragments too weakly. A star marks what is adsorbed. Each fragment is alone in its cell on a clean face, where a film that grows is crowded and rough. Energies are electronic, with no zero-point energy unless they say so. The slab is Rh80, with its lowest 48 atoms held, in a cell of 1.16 nm² by 25 Å, with a dipole correction. Its k-mesh is 2×2 shifted for structures and 3×3 for energies, which are extrapolated from a Gaussian smearing of 0.2 eV. Each energy had a search for lower electronic states. rev-vdW-DF2's also tested for a magnet, and the other methods have spin only where it found one. Wavenumbers are with the slab held still, so by the reduced mass the stretch of a bond to one of its atoms is too low, by up to about half where that atom is much the lighter. Reactants and products are each at their lowest found, and apart, from runs that aren't among those timed here. For a metal complex that any cycle doses, a whole silane, H2, O2, O3 and N2O, that is only among the forms in which it lands from the gas. Atoms count as bonded within 1.22 times the sum of their covalent radii plus 0.1 Å, and hollows of different stacking aren't told apart.", "search": "The learned potential PET-MAD began 18 scans and 40 guesses with the bonds half made, and refined the lowest, which it also tried at 24 other places. Another learned potential climbed from 32 copies of the lowest tops. DFT tried 4 of the lowest paths, and a lower one may exist. Moves between sites and conformers are taken to be faster than the step. One calculator jumped between all these structures, which is the likely cause of any warning on its trajectory's energy.", "known_errors": ["Against 15 barriers of small molecules on Ru, Rh, Ir and NiAl, derived from measurements (three are those of functionals that match molecular beams, one of them RPBE), the mean absolute error was 0.41 eV (46% of the mean size) in rev-vdW-DF2, 0.50 (55%) in r²SCAN+rVV10, 0.35 (39%) in optB88-vdW and 0.16 (18%) in RPBE. On average rev-vdW-DF2 put the 7 from the gas 0.56 eV (77%) too low, the 5 splittings on the surface 0.29 eV (31%) too low and the 3 recombinations 0.28 eV (22%) too high. In rev-vdW-DF2, 29 differences between them of over 0.2 eV (0.87 on average) were 58% off, and 86% had the right sign. So rev-vdW-DF2 missed our pass mark (0.2 eV and 25%, with differences under 50% off and 85% right in sign). RPBE met it. Trends between faces are barely tested. No measured case had a halogen, a precursor or a large ligand, or was on Mo or a silicide.", "In all 26 whole reactions that were checked against tabulated enthalpies (of metal halides, carbonyls and RuO₄), all four methods put the way from the gaseous precursor to the film too far uphill, by a mean 1.6 to 1.9 eV a molecule (47% to 57% of the mean size). Their spread doesn't show this error, and how it's shared among the steps is unknown.", "A random 162 steps were searched again on PET-MAD alone, about three times as hard and from another seed. In rev-vdW-DF2 its top was over 0.1 eV lower (about 14% of a typical barrier) in 24, and that much higher in 11. Only 10 of the lower ones were converged saddles that lead to the products, and those were at most 0.5 eV lower.", "As a test of the program alone, VASP made r²SCAN+rVV10 single points on the same structures for 1099 steps of smaller fragments without spin. Its barriers differed from our DFT code's by a mean 0.004 eV (0.6% of their mean size), and by at most 0.03."], "outcome": "The top is a saddle that was converged on DFT's forces, with a negative curvature along its mode. DFT relaxations from its two sides gave the structures before and after it. Those could stop at 0.05 eV/Å, so either may be a shelf and no true minimum.", "top_above_the_reactants_eV": {"rev-vdW-DF2": 0.71, "r²SCAN+rVV10": 0.85, "optB88-vdW": 0.72, "RPBE": 0.71, "range": "0.14 eV, 19% of their mean size (0.14 eV without RPBE)"}, "reaction_energy_eV": {"rev-vdW-DF2": 0.2, "r²SCAN+rVV10": 0.39, "optB88-vdW": 0.15, "RPBE": -0.05, "range": "0.44 eV, 223% of their mean size (0.24 eV without RPBE)", "signs": "differ, but only by RPBE's"}, "rates": {"about": "By transition-state theory, at kT/h over the highest in free energy of the top and the two sides, with no tunnelling, diffusion or count of equivalent paths. Where two fragments meet, a constant is per site, and is to be multiplied by both coverages. The adsorbate's atoms vibrate harmonically on a rigid slab, with imaginary modes and those under 50 cm⁻¹ raised to that, which understates the entropy of what is loosely bound.", "°C": [200, 300, 400], "forward": {"rev-vdW-DF2_zero_point_change_to_the_top_eV": -0.04, "rev-vdW-DF2_prefactor_over_the_top_at_300_°C_per_s": "2.9e+12", "log10_rate_constant_per_s": {"rev-vdW-DF2": [5.2, 6.5, 7.4], "r²SCAN+rVV10": [3.8, 5.3, 6.4], "optB88-vdW": [5.1, 6.5, 7.4], "RPBE": [5.2, 6.5, 7.4], "range": [1.4, 1.2, 1.0], "range_without_RPBE": [1.4, 1.2, 1.0]}}, "backward": {"rev-vdW-DF2_zero_point_change_to_the_top_eV": -0.04, "rev-vdW-DF2_prefactor_over_the_top_at_300_°C_per_s": "1.5e+12", "log10_rate_constant_per_s": {"rev-vdW-DF2": [7.1, 8.0, 8.7], "r²SCAN+rVV10": [7.6, 8.4, 9.0], "optB88-vdW": [6.5, 7.5, 8.2], "RPBE": [4.4, 5.8, 6.8], "range": [3.2, 2.6, 2.2], "range_without_RPBE": [1.1, 0.9, 0.8]}}}, "in_rev-vdW-DF2": {"apart": {"RhCl(CO)2*": "Rh to 4 Rh; C to 1 Rh (×2); Cl to 1 Rh", "B*": "B to 5 Rh", "Rh(CO)2*": "Rh to 4 Rh; C to 1 Rh (×2)", "BCl*": "B to 4 Rh"}, "along_the_path": {"before": {"eV_against_the_top_on_the_structures_mesh": -0.27, "parting_Rh1–Cl6_Å": 2.23, "forming_Cl6–B7_Å": 3.77, "bonded": "Rh to 4 Rh; C to 1 Rh; C to 2 Rh; B to 5 Rh"}, "top": {"eV_against_the_top_on_the_structures_mesh": 0.0, "parting_Rh1–Cl6_Å": 2.37, "forming_Cl6–B7_Å": 2.43, "bonded": "Rh to 4 Rh; C to 1 Rh; C to 2 Rh; B to 4 Rh"}, "after": {"eV_against_the_top_on_the_structures_mesh": -0.5, "parting_Rh1–Cl6_Å": 4.02, "forming_Cl6–B7_Å": 1.78, "bonded": "Rh to 4 Rh; C to 1 Rh (×2); B to 4 Rh"}}, "at_the_top": {"bonds_to_the_slab_Å": {"Rh1–Rh(s)": [2.53, 2.69, 2.76, 2.86], "C2–Rh(s)": [1.96], "C4–Rh(s)": [2.08, 2.11], "B7–Rh(s)": [2.08, 2.09, 2.09, 2.12]}, "own_bonds_Å": {"Rh1–C2": 2.04, "C2–O3": 1.18, "Rh1–C4": 2.06, "C4–O5": 1.2, "Rh1–Cl6": 2.37}, "bader_charge_e": -0.4, "bader_charges_e": {"Rh1": 0.37, "C2": 0.83, "O3": -1.07, "C4": 0.68, "O5": -1.06, "Cl6": -0.41, "B7": 0.26}, "work_function_eV": {"clean": 5.37, "with_it": 5.94}, "d_band_centre_of_the_bonded_atoms_when_clean_eV": -1.69, "largest_move_of_a_slab_atom_Å": 0.16, "wavenumbers_cm-1": "136i 46 58 86 92 131 147 179 197 226 273 294 331 339 353 383 409 467 469 1670 1820", "structure_Å": "Rh1 0.00 0.00 1.94; C2 0.78 -1.88 2.01; O3 0.86 -2.58 2.95; C4 -2.03 -0.15 1.66; O5 -2.84 -0.15 2.55; Cl6 1.50 1.54 2.95; B7 2.40 2.47 0.89; Rh(s) -1.63 -1.52 0.15; Rh(s) -1.65 1.18 0.07; Rh(s) 1.15 -1.60 0.11; Rh(s) 1.09 1.16 -0.03; Rh(s) 1.07 3.85 0.06; Rh(s) 3.79 1.14 0.06; Rh(s) 3.79 3.85 0.09"}}, "run_times": ["a search for a fragment's poses with the learned potential PET-MAD (86 atoms): 1,811 s on 16 vCPUs (Intel Xeon).", "a search for a step's saddles with the learned potential PET-MAD (87 atoms): 1,308 s on 16 vCPUs (AMD EPYC).", "rev-vdW-DF2 search for a saddle and its ends in our DFT code, with the learned potential PET-MAD choosing the steps, 2 runs (87 atoms): 876 to 2,136 s each on 16 vCPUs (AMD EPYC, Intel Xeon).", "rev-vdW-DF2 relaxation of a slab in our DFT code (80 atoms): 67 s on 16 vCPUs (Intel Xeon).", "rev-vdW-DF2 single point on a slab in our DFT code, with a search for lower electronic states, 3 runs (80 to 87 atoms): 36 to 509 s each on 16 vCPUs (AMD EPYC).", "r²SCAN+rVV10 single point on a slab in our DFT code, with a search for lower electronic states, 2 runs (80 to 87 atoms): 157 to 202 s each on 16 vCPUs (AMD EPYC).", "optB88-vdW single point on a slab in our DFT code, with a search for lower electronic states, 2 runs (80 to 87 atoms): 86 to 129 s each on 16 vCPUs (AMD EPYC, Intel Xeon).", "RPBE single point on a slab in our DFT code, with a search for lower electronic states, 2 runs (80 to 87 atoms): 47 to 153 s each on 16 vCPUs (AMD EPYC, Intel Xeon).", "searches for saddles and their ends with a learned potential, and not DFT (87 atoms): 28 s on one shared H100.", "rev-vdW-DF2 force constants of an adsorbate by finite differences in our DFT code, 2 runs (87 atoms): 734 to 1,377 s each on 16 vCPUs (Intel Xeon)."]}